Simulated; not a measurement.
{"material": "amorphous SiO₂/largely crystalline HfO₂ with an oxide layer of 75% Pb and 25% V", "family": "dipole layers between amorphous silica and largely crystalline hafnia", "design": {"dopant": "Pb", "codopant": "V", "share": 25}, "added_cations_1e14_per_cm2": {"Pb": 5.44, "V": 1.81}, "method": "Learned potentials made this structure. NEP89 quenched the two films, and PET-MAD relaxed them, and then, with every mass set to 25 u, melted the middle of the stack at 5000 K, held it at 3200 K for 4.5 ps, cooled it to 1400 K in 9 ps and then to 100 K, and relaxed it. r²SCAN at 500 eV (PAW, Γ point, dipole correction) then relaxed it for up to 12 steps, towards 0.12 eV/Å. Atoms tagged 0 stayed where the potentials put them, and those tagged 2 moved as one body. The undoped stacks' and crystalline oxides' values were calculated beforehand in the DFT code, with the same PAW files. A threshold shift is the vacuum step of a blank, which is the same stack with a layer of HfO₂, less this stack's.", "check_against_measurements": "This method missed its check: for six elements, differences between mean shifts were 0.32 V off, where 0.25 was allowed and predicting no change gives 0.44. That supports a large change's direction, and not its size. The other quantities are unchecked. No measured shift was compared for Pb. No measured shift was compared for V.", "limits": "There is no silicon channel, gate metal or fixed charge, and the layer was put at the interface by hand. The potentials have no explicit long-range electrostatics. PET-MAD's energies favour large dipoles more than r²SCAN's do, so it probably exaggerates differences between layers. The slab's free faces can set its gap. The melt's height is fixed by an assumed volume for each oxide, which the added thickness mostly repeats.", "note": "This is one small glass. Its step scatters from glass to glass by 0.6 to 1.2 V, depending on the layer, so only the mean of many is a prediction. A state's shares are as the DFT code divides it among the atoms, and another division would give other shares.", "zero_of_the_shifts": "The blank only adds HfO₂ to HfO₂, which should shift nothing, yet its vacuum step lies 0.26 ± 0.05 V from that of the stack with no layer, for an unknown cause. So the zero of these shifts is unsure by about that much, and those from the blank were mostly more negative than the measured ones.", "threshold_shift_of_all_cells_V": {"mean": -0.784, "standard_error": 0.07, "cells": 127, "mean_from_the_stack_with_no_layer": -0.523}, "r2SCAN": {"vacuum_step_hafnia_less_silica_eV": -1.441, "slab_gap_eV": 2.509, "highest_filled_state_shares": {"Si": 0.04, "O": 0.77, "Hf": 0.0, "Pb": 0.2, "V": 0.0}, "lowest_empty_state_shares": {"Si": 0.0, "O": 0.26, "Hf": 0.04, "Pb": 0.01, "V": 0.69}, "threshold_shift_V": 0.174, "largest_force_left_eV_per_angstrom": 0.119, "dopants": {"Pb": {"effective_coordination_number": 3.41, "oxygen_bond_angstrom": 2.352, "share_of_its_oxygens_on_Si": 0.35, "share_of_its_oxygens_on_Hf": 0.65}, "V": {"effective_coordination_number": 3.83, "oxygen_bond_angstrom": 1.709, "share_of_its_oxygens_on_Si": 0.12, "share_of_its_oxygens_on_Hf": 0.75}}, "Si_O_Si_bridges": 44, "oxygens_on_one_Si": 8, "O_O_bonds": 0}, "structure_from_the_learned_potentials": {"cell_angstrom": [10.5, 10.5, 30.0], "elements": "Si O Si O O O O O O Si O O Si O O O Si O O O Si O O O Si O O O O O Si O Si Si Si Si Si Si O O O O O Si Si O O O Si O O Si O Si Si O O Si O Si O O O O Si O O O O O Si O O O O Hf O O O O Hf O O Hf O Hf Hf O O O O O Hf O Hf O Hf O Hf Hf Hf O Hf O Hf O Hf O Hf O O Hf O O Hf O Hf O O O O O O Hf Hf Hf Hf O O O O Hf O O O O O O O O O Hf O O O Pb Pb O V Pb Pb O O O O Pb O O V O O Pb O", "tags": "1101011001111011100000001111101011110001110010010010100110011011100100011222211212221212111121121112121222112221121122111211122112222222111122121111111111111111111", "positions_angstrom": [[0.72, 6.389, 13.738], [4.239, 8.226, 12.411], [9.562, 9.841, 6.605], [7.955, 0.343, 16.841], [8.583, 8.67, 5.997], [0.717, 4.931, 14.517], [1.896, 1.179, 11.867], [3.155, 3.699, 8.161], [9.185, 4.072, 5.901], [0.785, 3.397, 13.895], [4.163, 9.894, 10.233], [10.016, 0.104, 11.622], [7.402, 8.183, 9.87], [2.905, 9.26, 7.893], [3.157, 7.772, 10.054], [5.747, 3.514, 9.913], [2.823, 9.278, 9.47], [1.441, 1.63, 7.596], [7.373, 2.01, 6.08], [2.531, 6.176, 7.61], [7.741, 3.559, 6.532], [5.068, 5.57, 7.89], [2.299, 7.861, 5.67], [6.284, 1.317, 8.352], [1.085, 10.336, 11.512], [1.38, 2.893, 9.912], [7.799, 9.646, 10.456], [5.533, 5.763, 14.691], [3.667, 3.015, 11.376], [8.574, 0.166, 7.622], [4.495, 8.373, 10.817], [7.752, 3.458, 8.187], [2.752, 8.147, 13.082], [6.9, 2.552, 9.271], [6.294, 5.24, 13.363], [4.65, 4.203, 10.875], [7.122, 0.737, 7.095], [2.515, 6.272, 5.993], [0.587, 4.054, 7.616], [1.662, 9.194, 12.504], [5.261, 5.021, 12.112], [3.729, 5.27, 10.051], [2.121, 0.061, 5.692], [1.067, 1.28, 6.027], [8.594, 7.164, 12.253], [4.037, 5.784, 5.516], [10.129, 0.573, 5.693], [1.432, 9.896, 9.985], [3.575, 5.255, 8.445], [0.416, 9.106, 7.117], [9.963, 6.402, 12.7], [7.108, 8.424, 6.696], [8.642, 8.698, 12.733], [5.492, 5.781, 6.33], [1.964, 9.177, 6.567], [5.918, 7.795, 10.419], [3.084, 8.488, 14.628], [1.657, 3.068, 8.332], [7.347, 8.009, 8.256], [2.102, 2.688, 11.356], [8.415, 7.118, 10.615], [6.373, 9.893, 6.537], [1.922, 2.557, 14.707], [1.311, 3.664, 12.375], [8.478, 10.112, 11.892], [0.985, 2.749, 5.318], [1.237, 5.369, 5.445], [7.887, 2.108, 10.438], [6.233, 7.219, 6.064], [6.572, 4.59, 6.004], [0.334, 4.105, 6.015], [7.337, 6.445, 12.943], [0.75, 7.284, 17.393], [2.319, 8.155, 22.861], [0.556, 3.222, 24.676], [4.068, 7.041, 23.148], [5.813, 5.635, 22.662], [2.342, 0.175, 16.27], [3.998, 1.514, 21.001], [7.572, 0.415, 24.613], [5.839, 0.212, 20.49], [4.064, 3.226, 24.675], [0.562, 0.412, 24.619], [4.061, 1.79, 23.15], [5.658, 1.6, 19.003], [0.568, 7.038, 23.155], [9.321, 5.285, 20.468], [7.56, 3.224, 24.672], [7.545, 6.789, 21.002], [9.243, 6.81, 19.094], [10.37, 9.66, 16.212], [7.971, 8.081, 17.063], [9.31, 4.374, 24.25], [9.396, 1.572, 19.042], [3.887, 2.54, 19.195], [2.306, 0.378, 22.665], [7.446, 8.013, 19.281], [0.566, 4.189, 20.825], [9.248, 0.266, 20.568], [2.31, 4.373, 24.25], [2.248, 0.036, 20.574], [5.812, 2.906, 22.855], [0.604, 7.943, 19.403], [4.06, 5.665, 24.616], [0.558, 1.788, 23.148], [4.074, 8.473, 24.676], [5.887, 5.46, 20.6], [0.6, 6.703, 20.989], [5.813, 4.375, 24.244], [7.567, 8.474, 24.674], [5.818, 8.158, 22.853], [4.066, 8.048, 19.231], [7.58, 9.478, 20.65], [9.311, 5.634, 22.669], [2.377, 5.25, 20.608], [0.842, 2.448, 17.128], [9.321, 9.626, 24.245], [9.321, 8.156, 22.861], [2.408, 6.592, 19.152], [0.548, 1.517, 21.014], [7.503, 4.3, 20.233], [0.572, 8.471, 24.682], [2.234, 1.381, 19.09], [1.767, 8.699, 16.199], [0.557, 2.774, 19.275], [7.563, 1.79, 23.144], [5.82, 9.623, 24.245], [5.828, 6.658, 18.976], [4.037, 9.505, 20.685], [5.815, 0.381, 22.662], [7.559, 5.667, 24.622], [7.568, 7.041, 23.149], [4.064, 0.415, 24.618], [2.309, 2.902, 22.864], [9.316, 0.381, 22.658], [2.304, 5.63, 22.666], [9.371, 9.358, 18.832], [2.286, 3.975, 18.954], [4.1, 6.758, 21.0], [7.541, 1.439, 21.037], [0.562, 5.663, 24.626], [2.319, 9.624, 24.25], [9.835, 2.727, 13.77], [9.31, 2.908, 22.856], [7.204, 3.89, 13.417], [7.662, 2.776, 18.37], [8.834, 3.649, 11.643], [5.781, 9.207, 18.913], [8.939, 9.575, 17.102], [5.331, 7.878, 15.389], [9.403, 6.092, 16.825], [4.311, 4.204, 20.348], [0.644, 7.488, 14.898], [2.23, 9.13, 18.91], [0.476, 9.472, 20.765], [2.541, 5.569, 17.094], [9.74, 4.278, 18.666], [2.118, 6.653, 12.942], [2.198, 1.88, 16.334], [3.595, 2.58, 17.049], [3.608, 7.739, 17.073], [7.824, 1.936, 14.53], [7.68, 0.628, 12.811]]}, "structure_after_r2SCAN": {"cell_angstrom": [10.5, 10.5, 30.0], "elements": "Si O Si O O O O O O Si O O Si O O O Si O O O Si O O O Si O O O O O Si O Si Si Si Si Si Si O O O O O Si Si O O O Si O O Si O Si Si O O Si O Si O O O O Si O O O O O Si O O O O Hf O O O O Hf O O Hf O Hf Hf O O O O O Hf O Hf O Hf O Hf Hf Hf O Hf O Hf O Hf O Hf O O Hf O O Hf O Hf O O O O O O Hf Hf Hf Hf O O O O Hf O O O O O O O O O Hf O O O Pb Pb O V Pb Pb O O O O Pb O O V O O Pb O", "tags": "1101011001111011100000001111101011110001110010010010100110011011100100011222211212221212111121121112121222112221121122111211122112222222111122121111111111111111111", "positions_angstrom": [[0.511, 6.221, 13.677], [4.054, 8.089, 12.447], [9.562, 9.841, 6.605], [7.382, -0.179, 16.816], [8.583, 8.67, 5.997], [0.521, 4.765, 14.468], [1.791, 1.101, 11.813], [3.155, 3.699, 8.161], [9.185, 4.072, 5.901], [0.616, 3.241, 13.832], [3.997, 9.841, 10.322], [9.907, -0.01, 11.671], [7.266, 8.118, 9.873], [2.905, 9.26, 7.893], [3.024, 7.714, 10.034], [5.732, 3.497, 9.91], [2.712, 9.231, 9.47], [1.441, 1.63, 7.596], [7.373, 2.01, 6.08], [2.531, 6.176, 7.61], [7.741, 3.559, 6.532], [5.068, 5.57, 7.89], [2.299, 7.861, 5.67], [6.284, 1.317, 8.352], [0.973, 10.246, 11.501], [1.336, 2.89, 9.899], [7.709, 9.56, 10.467], [5.39, 5.51, 14.76], [3.612, 2.93, 11.325], [8.574, 0.166, 7.622], [4.33, 8.304, 10.861], [7.752, 3.458, 8.187], [2.563, 8.018, 13.126], [6.89, 2.544, 9.264], [6.175, 5.08, 13.421], [4.6, 4.135, 10.865], [7.122, 0.737, 7.095], [2.515, 6.272, 5.993], [0.587, 4.054, 7.616], [1.549, 9.118, 12.51], [5.176, 4.906, 12.146], [3.722, 5.249, 10.054], [2.121, 0.061, 5.692], [1.067, 1.28, 6.027], [8.406, 7.045, 12.266], [4.037, 5.784, 5.516], [10.129, 0.573, 5.693], [1.298, 9.816, 9.963], [3.575, 5.255, 8.445], [0.416, 9.106, 7.117], [9.776, 6.241, 12.63], [7.108, 8.424, 6.696], [8.497, 8.575, 12.743], [5.492, 5.781, 6.33], [1.964, 9.177, 6.567], [5.755, 7.785, 10.384], [2.801, 8.25, 14.711], [1.657, 3.068, 8.332], [7.347, 8.009, 8.256], [2.044, 2.609, 11.328], [8.194, 6.996, 10.638], [6.373, 9.893, 6.537], [1.622, 2.34, 14.741], [1.266, 3.562, 12.38], [8.369, 10.0, 11.911], [0.985, 2.749, 5.318], [1.237, 5.369, 5.445], [7.864, 2.059, 10.423], [6.233, 7.219, 6.064], [6.572, 4.59, 6.004], [0.334, 4.105, 6.015], [7.195, 6.318, 13.032], [0.19, 6.76, 17.333], [1.706, 7.501, 22.866], [-0.058, 2.568, 24.681], [3.454, 6.387, 23.152], [5.2, 4.981, 22.666], [1.806, -0.195, 16.196], [3.39, 0.902, 21.005], [6.959, -0.239, 24.617], [5.235, -0.376, 20.49], [3.45, 2.572, 24.679], [-0.051, -0.241, 24.623], [3.448, 1.136, 23.154], [5.072, 1.045, 19.028], [-0.046, 6.385, 23.159], [8.707, 4.704, 20.454], [6.946, 2.57, 24.676], [6.944, 6.185, 20.997], [8.646, 6.264, 19.087], [9.864, 9.205, 16.336], [7.422, 7.538, 17.074], [8.697, 3.72, 24.254], [8.761, 1.057, 19.062], [3.294, 1.983, 19.233], [1.693, -0.276, 22.669], [6.842, 7.446, 19.268], [-0.071, 3.575, 20.844], [8.642, -0.307, 20.564], [1.696, 3.719, 24.254], [1.629, -0.542, 20.554], [5.198, 2.252, 22.859], [0.002, 7.371, 19.381], [3.447, 5.011, 24.62], [-0.056, 1.134, 23.152], [3.461, 7.82, 24.68], [5.286, 4.876, 20.598], [-0.018, 6.094, 20.971], [5.199, 3.721, 24.248], [6.954, 7.82, 24.678], [5.205, 7.504, 22.857], [3.469, 7.471, 19.248], [6.98, 8.876, 20.649], [8.697, 4.98, 22.673], [1.74, 4.685, 20.608], [0.316, 1.994, 17.093], [8.707, 8.972, 24.25], [8.708, 7.502, 22.865], [1.786, 6.061, 19.173], [-0.065, 0.898, 21.004], [6.891, 3.725, 20.172], [-0.041, 7.817, 24.686], [1.627, 0.839, 19.098], [1.346, 8.303, 16.259], [-0.048, 2.214, 19.264], [6.95, 1.136, 23.148], [5.207, 8.969, 24.249], [5.216, 6.102, 18.978], [3.412, 8.908, 20.682], [5.202, -0.272, 22.666], [6.945, 5.013, 24.626], [6.954, 6.387, 23.153], [3.451, -0.239, 24.622], [1.696, 2.248, 22.869], [8.703, -0.273, 22.662], [1.691, 4.976, 22.67], [8.773, 8.838, 18.844], [1.677, 3.428, 18.989], [3.492, 6.158, 21.005], [6.931, 0.823, 21.048], [-0.052, 5.009, 24.631], [1.706, 8.97, 24.254], [9.676, 2.581, 13.613], [8.696, 2.254, 22.86], [7.094, 3.735, 13.457], [7.022, 2.205, 18.293], [8.715, 3.626, 11.631], [5.177, 8.65, 18.914], [8.379, 9.07, 17.111], [4.97, 7.543, 15.588], [8.839, 5.528, 16.846], [3.712, 3.631, 20.368], [0.344, 7.311, 14.826], [1.619, 8.598, 18.849], [-0.116, 8.856, 20.764], [1.941, 5.074, 17.077], [9.176, 3.768, 18.641], [1.908, 6.535, 12.905], [1.71, 1.501, 16.31], [3.093, 2.104, 17.119], [3.064, 7.213, 17.102], [7.72, 1.778, 14.513], [7.533, 0.523, 12.79]]}, "run_times": ["melt and quench of 2 cells with the learned potential PET-MAD, 64 runs (163 atoms): 3,244 to 5,828 s each on 4 vCPUs (AMD EPYC, Intel Xeon).", "r²SCAN relaxation, 127 runs (163 atoms): 108 to 819 s each on 16 vCPUs (AMD EPYC, Intel Xeon).", "HSE06 single point, 4 runs (163 atoms): 756 to 891 s each on 16 vCPUs (AMD EPYC)."]}